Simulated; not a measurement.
{"formula": "Fe2PSe3", "space_group": "Pm", "property": "magnetic ground state among collinear orders", "method": {"name": "r²SCAN", "program": "dft", "known_error": "On metals of V to Ni other than oxides and halides in our tests, it told rightly whether a magnet has a net moment or is an antiferromagnet in 82 of 96, made strong magnets' net moments 14% too large on average, and gave moments to 13 of 22 that have no magnetic order. Its competing phases and elements may have used any of our builds. Put on one zero, their energies agreed within 0.13 meV per atom in nine of ten, but about one magnetic run in fifty ended in another state."}, "notes": ["The moments are spins alone, and a site's is that within a sphere whose radius is about 0.4 of its atom's shortest bond.", "A label such as Fe1 counts that element's sites, in the structure's order.", "Plain r²SCAN's moments in the antiferromagnetic metals that we tested were about right where the measured ones are large, but 1 to 2 μB too high where those are about 2 μB or less. Plain r²SCAN also gives moments, small or large, to many metals that have no magnetic order.", "Without a U, r²SCAN can turn an insulating sulfide or selenide with moments into a metal, as r²SCAN did GaV₄S₈ in our tests, though most such metals had no gap in HSE06 either."], "caution": "Some of these results are doubtful; see the notes after them.", "values": {"magnetic_order": "antiferromagnetic", "kind_of_order_is_decided_in_this_method": true, "net_moment_μB_per_formula_unit": 0.0, "site_moments_μB": {"Fe1": [0.04, -0.04], "Fe2": [1.08, -1.08]}, "list_of_orders": [{"order": "the ground state's order (spins opposed in none of the Fe2–Fe2 pairs at 3.46 Å, none at 4.78 Å and all at 5.73 Å)", "energy_meV_per_magnetic_atom": -4.9}, {"order": "parallel spins", "energy_meV_per_magnetic_atom": 0}, {"order": "spins opposed in none of the Fe2–Fe2 pairs at 3.46 Å, all at 4.78 Å and all at 5.73 Å", "energy_meV_per_magnetic_atom": 0.7}, {"order": "spins opposed in none of the Fe2–Fe2 pairs at 3.46 Å, all at 4.78 Å and none at 5.73 Å", "energy_meV_per_magnetic_atom": 3.8}, {"order": "spins opposed in all of the Fe2–Fe2 pairs at 3.46 Å, none at 4.78 Å and all at 5.73 Å", "energy_meV_per_magnetic_atom": 45}]}, "structure": {"cell": {"a": 4.784, "b": 3.458, "c": 5.733, "beta": 90.04}, "sites": [["Fe", "1a", 0, 0, 0], ["Fe", "1b", 0.4824, 0.5, 0.486], ["P", "1a", 0.1946, 0, 0.3544], ["Se", "1a", 0.8071, 0, 0.615], ["Se", "1b", 0.2875, 0.5, 0.8626], ["Se", "1b", 0.7074, 0.5, 0.1233]], "relaxed_in": "r²SCAN", "starting_structure": "a calculated one from the Open Quantum Materials Database"}, "ground_state": {"method": "r²SCAN", "program": "dft", "energy_above_hull_meV_per_atom": 76}, "notes_on_the_results": {"notes": ["By their coarse meshes of k-points, the list's energies can be several meV off.", "Spins are parallel out to 4.78 Å, and opposed in all of the Fe2–Fe2 pairs at 5.73 Å and in none at 5.90 Å. The spins form alternating (001) layers, 5.7 Å apart.", "This is the lowest state found from 18 collinear starts. The list's distances and energies, per magnetic atom, are from rougher runs with fewer k-points, on the structure relaxed from parallel spins. With the two compared states relaxed and with the full k-points, this state lies 4.8 meV per magnetic atom below parallel spins. The list leaves out further states, from +27 up. The atoms that count as magnetic here are half of the Fe."]}}